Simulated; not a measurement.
{"formula": "RbV2Br8", "space_group": "P-1", "property": "magnetic ground state among collinear orders", "method": {"name": "r²SCAN+U+rVV10 (U = 1 eV on V)", "program": "dft", "known_error": "On oxides and halides with a U in our tests, it told rightly whether a magnet has a net moment or is an antiferromagnet in 158 of 184, missed measured ordered moments by 0.3 μB on average, and gave an order to 10 of 11 that really have none. Its competing phases and elements may have used any of our builds. Put on one zero, their energies agreed within 0.13 meV per atom in nine of ten, but about one magnetic run in fifty ended in another state."}, "notes": ["The moments are spins alone, and a site's is that within a sphere whose radius is about 0.4 of its atom's shortest bond.", "A label such as V2 counts that element's sites, in the structure's order.", "The polarisation is averaged over about 0.1 eV.", "With a U, an order of the d orbitals can distort a crystal far more than it really does."], "caution": "Some of these results are doubtful; see the notes after them.", "structure": {"cell": {"a": 7.384, "b": 10.02, "c": 10.87, "alpha": 77.54, "beta": 86.24, "gamma": 82.27}, "sites": [["Rb", "2i", 0.2484, 0.1993, 0.3045], ["V", "2i", 0.2217, 0.6722, 0.4761], ["V", "2i", 0.2955, 0.8002, 0.9883], ["Br", "2i", 0.0634, 0.2251, 0.6038], ["Br", "2i", 0.0713, 0.6559, 0.0356], ["Br", "2i", 0.1601, 0.5777, 0.6897], ["Br", "2i", 0.2479, 0.9697, 0.1061], ["Br", "2i", 0.2829, 0.9091, 0.7777], ["Br", "2i", 0.3412, 0.5157, 0.3496], ["Br", "2i", 0.412, 0.8497, 0.456], ["Br", "2i", 0.4218, 0.332, 0.9818]], "relaxed_in": "r²SCAN+U+rVV10 (U = 1 eV on V)", "starting_structure": "a calculated one from the Alexandria database"}, "values": {"magnetic_order": "ferromagnetic", "kind_of_order_is_decided_in_this_method": true, "net_moment_μB_per_formula_unit": 3.0, "magnetisation_T": 0.09, "site_moments_μB": {"V2": 1.31, "V1": 1.6, "Br4": -0.04, "Br6": -0.04, "Br2": -0.04, "Br8": -0.04, "Br3": -0.05, "Br5": -0.04}, "spin_polarisation_at_fermi_level_percent": 100, "whole_band_gap_of_the_insulating_spin_eV": 3.31}, "ground_state": {"method": "r²SCAN+U+rVV10", "program": "dft", "energy_above_hull_meV_per_atom": 108}, "notes_on_the_results": {"notes": ["By their coarse meshes of k-points, the list's energies can be several meV off.", "The crystal's relaxation began in space group C2/m with 11 atoms in the primitive cell, and didn't keep that symmetry.", "This is the lowest state found from 24 collinear starts. The list's distances and energies, per V, are from rougher runs with fewer k-points, on one structure from earlier in the search, far from the final one. With the two compared states relaxed and with the full k-points, the best other state (spins opposed in 1/3 of the pairs at 5.21 Å and 1/4 at 6.34 Å) lies 9.7 meV per V higher. The list leaves out further states, from +11.9 up.", "Parallel spins gain 18.8 meV per V by a distortion that changes the crystal's symmetry, to which an opposed order led, and the comparison allows for that.", "The electrons with a U may settle in several states, and this is the lowest that a search found in this cell. The orbitals with a U have less symmetry than the starting structure, and the atoms were free to follow.", "The ground state's Fermi level lies about 0.2 eV below a gap of about 1.1 eV, with 2 holes between them for every 22 atoms. It is a half-metal, with its gap in the minority spin.", "The crystal comes out as a metal with its U, which suits insulators: a U favours moments, and an order of charges or orbitals that would open a gap can be missed."]}}